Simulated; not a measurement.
{"formula": "InIrBr6", "space_group": "C2", "property": "electric field gradients and quadrupole couplings", "method": {"name": "r²SCAN+rVV10", "program": "dft", "known_error": "These runs use's own PAW data, which differ from the ground state's."}, "notes": ["The gradients are for atoms at rest. Vzz is the tensor's principal value of largest size. A coupling is the size of eQVzz/h, for the isotope's tabulated quadrupole moment Q (Stone, IAEA, INDC(NDS)-0833, 2021). A site's number counts its element's sites in the structure's order.", "Spin–orbit coupling is left out, which can move the gradients at and beside In and Ir. In our tests it moved some heavy elements' by next to nothing, and Bi's in Bi₂Se₃ by over half.", "The remaining notes are on the crystal's structure and ground state.", "In our tests on compounds of Rh, Ir, Pd, Pt or Au with oxygen or a halogen, the gap in r²SCAN+rVV10 was typically 30 to 50% narrower than HSE06's, which may itself be too wide."], "structure": {"cell": {"a": 6.59, "b": 11.373, "c": 6.475, "beta": 109.12}, "sites": [["In", "2a", 0, 0, 0], ["Ir", "2a", 0, 0.6664, 0], ["Br", "4c", 0.226, 0.8213, 0.2401], ["Br", "4c", 0.2324, 0.6651, 0.7648], ["Br", "4c", 0.2323, 0.5132, 0.2381]], "relaxed_in": "r²SCAN+rVV10", "starting_structure": "a calculated one from the Open Quantum Materials Database"}, "values": {"sites": {"In": {"Vzz_1e21_V_per_m2": 3.07, "asymmetry": 0.22, "isotope": "115In", "quadrupole_coupling_size_MHz": 57.4, "highest_NQR_line_MHz": 9.52}, "Ir": {"Vzz_1e21_V_per_m2": -1.37, "asymmetry": 0.78, "Vzz_axis": "at 16° to its shortest bond (to Br)", "isotope": "191Ir", "quadrupole_coupling_size_MHz": 27.1, "highest_NQR_line_MHz": 14.8}, "Br1": {"Vzz_1e21_V_per_m2": -37.6, "asymmetry": 0.72, "isotope": "79Br", "quadrupole_coupling_size_MHz": 281, "highest_NQR_line_MHz": 152}, "Br2": {"Vzz_1e21_V_per_m2": -38.2, "asymmetry": 0.72, "isotope": "79Br", "quadrupole_coupling_size_MHz": 285, "highest_NQR_line_MHz": 154}, "Br3": {"Vzz_1e21_V_per_m2": -37.5, "asymmetry": 0.75, "isotope": "79Br", "quadrupole_coupling_size_MHz": 280, "highest_NQR_line_MHz": 153}}}, "ground_state": {"method": "r²SCAN+rVV10", "program": "dft", "energy_above_hull_meV_per_atom": 0, "magnetic_order": "none"}, "notes_on_the_results": {"notes": ["By Löwdin's projections in the DFT code, Ir's d orbitals hold 7.80 electrons, and dxy + dx²−y² − (dxz + dyz)/2 − dz² is −0.01, with z along the axis of Vzz. These counts move charge from anions to cations, so they compare only between sites with like neighbours, and to about 0.03 electron. A positive imbalance makes Vzz more positive, but uneven p orbitals, which aren't counted, often outweigh it.", "The gradient at Ir is less sure than the known error says."]}, "run_times": {"this_property": ["r²SCAN+rVV10 single point with electric field gradients (8 atoms, 192 k-points): 42 s on 4 vCPUs (Intel Xeon).", "r²SCAN+rVV10 single point (8 atoms, 192 k-points): 21 s on 4 vCPUs (AMD EPYC).", "Together these used 4.2 vCPU-minutes."]}}